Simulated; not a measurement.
{"formula": "Cr3S4", "space_group": "Fd-3m", "property": "band gap", "method": {"name": "HSE06, without phonons or spin–orbit coupling", "program": "The DFT code, with its own PAW data", "known_error": "In our tests on 44 magnetic insulators of 3d metals, HSE06 missed the measured gap, mostly an edge of absorption, by 0.7 eV on average, and was usually too wide."}, "notes": ["HSE06 can open a false gap in a magnetic chalcogenide, pnictide or intermetallic compound of V, Cr, Fe, Co or Ni that is really a metal, or make a real gap far too wide: in one of our tests three times the measured one.", "The remaining notes are on the crystal's structure and ground state.", "Without a U, r²SCAN can turn an insulating sulfide or selenide with moments into a metal, as r²SCAN did GaV₄S₈ in our tests, though most such metals had no gap in HSE06 either.", "r²SCAN can give a metal moments that are too large, or that the real one lacks, and can choose the wrong order.", "r²SCAN's large moments on Cr made several metals' volumes over 5% too large in our tests."], "caution": "The crystal's structure or ground state is in some doubt; see the notes after the results.", "structure": {"origin_choice": 2, "cell": {"a": 10.061}, "sites": [["Cr", "8a", 0.125, 0.125, 0.125], ["Cr", "16d", 0.5, 0.5, 0.5], ["S", "32e", 0.2596, 0.2596, 0.2596]], "relaxed_in": "r²SCAN", "starting_structure": "a calculated one from the Open Quantum Materials Database"}, "values": {"band_gap_eV": 0.2, "gap_type": null, "least_direct_gap_eV": null}, "ground_state": {"method": "r²SCAN", "program": "dft", "energy_above_hull_meV_per_atom": 24, "band_gap_eV": 0.0, "magnetic_order": "ferromagnetic"}, "notes_on_the_results": {"notes": ["By itself the majority spin has a gap of 0.20 eV, and the minority spin one of 3.16.", "The band edges were sought over the whole zone, but the least direct gap wasn't.", "HSE06's state is the lowest that the DFT code found in a search among other orbitals, spin states and valences, in the ground state's cell and magnetic order.", "It lies 28 meV per atom below the state that HSE06 reaches without a search, which has no gap.", "Its electrons have less symmetry than the structure, which wasn't relaxed in that state.", "A distortion would probably widen the gap.", "The search can miss a lower state, and doesn't try orders of the charges or orbitals that need a larger cell.", "The gap is from a k-mesh of 64 points, and changes by under 1% on one of 216.", "The remaining notes are on the crystal's structure and ground state.", "The crystal lies 24 meV per atom above another structure of this formula, one from the Materials Project in space group C2/m.", "The Cr ions lie on a symmetry axis and, by a rough count from the net moment, may have their d level partly filled, and no run started from a Jahn–Teller distortion that alternates from ion to ion. So r²SCAN could have missed a gap that needs such a distortion, or an order of the orbitals or charges."]}, "run_times": {"this_property": ["HSE06 single point (14 atoms, 4×4×4 k-mesh, spin-polarised): 18 s on 16 vCPUs (Intel Xeon).", "HSE06 search for a lower state of the electrons (14 atoms, 4×4×4 k-mesh, spin-polarised): 8.2 min on 16 vCPUs (Intel Xeon).", "HSE06 single point with a search for the band edges (14 atoms, 4×4×4 k-mesh, spin-polarised): 28 s on 16 vCPUs (Intel Xeon).", "HSE06 single point with a search for the band edges, on a denser k-mesh (14 atoms, 6×6×6 k-mesh, spin-polarised): 87 s on 16 vCPUs (Intel Xeon).", "Together these used 2.8 vCPU-hours."]}}